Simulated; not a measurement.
{"formula": "MgSiAs2", "space_group": "I-42d", "property": "point defect", "of": {"defect": "Si vacancy"}, "method": {"name": "HSE06 supercell at one k-point, with the atoms held where r²SCAN left them after a search in PBEsol, and corrected for its size", "program": "VASP 6.6.1, with our DFT code for the band gap and the permittivities, and pydefect 0.10.1 for the correction", "known_error": "This sort of defect wasn't checked systematically, but donors' levels deeper than 0.1 eV were 0.3 eV from measured ones on average, and anion vacancies' 0.5 eV; it binds localised holes less deeply than our study in r²SCAN, by up to 2 eV in the widest gaps."}, "notes": ["Charges from +2 to −4 were calculated, in a supercell of 48 atoms whose images lie 10.8 Å apart. There, at one mean-value k-point, away from Γ, VASP relaxed 44 defect structures with PBEsol, and then, with r²SCAN, the best at each charge that the defect held. A relaxation stops, often at its first step in the second functional, once it is predicted to gain under 4 meV more in the first or 8 meV in the second, and that gain is counted. One that runs out of steps may have up to 50 meV left. The size correction (after Kumagai and Oba) uses a static permittivity of 10.7 to 11.0 by axis.", "The remaining notes are on the crystal's structure and ground state.", "The gap in r²SCAN is typically 20 to 30% too narrow, by our tests."], "caution": "Some of these results are doubtful; see the notes after them.", "structure": {"cell": {"a": 5.916, "c": 10.691}, "sites": [["Mg", "4a", 0, 0, 0], ["Si", "4b", 0, 0, 0.5], ["As", "8d", 0.2867, 0.25, 0.125]], "relaxed_in": "r²SCAN", "starting_structure": "a calculated one from the Materials Project"}, "values": {"host_band_gap_eV": 1.81, "stable_charges": null, "transition_levels": [{"charges": "+2/+1", "above_valence_band_eV": 0.53, "below_conduction_band_eV": 1.28}, {"charges": "+1/0", "above_valence_band_eV": 0.62, "below_conduction_band_eV": 1.19}, {"charges": "0/-2", "above_valence_band_eV": 1.62, "below_conduction_band_eV": 0.19}, {"charges": "-2/-3", "above_valence_band_eV": 1.75, "below_conduction_band_eV": 0.07}]}, "ground_state": {"method": "r²SCAN", "program": "our DFT code", "energy_above_hull_meV_per_atom": 0, "magnetic_order": "none"}, "notes_on_the_results": {"notes": ["VASP then ran HSE06 on eight of the defect's structures and on the perfect cell, with the atoms held. Those are the states that were stable in r²SCAN or might become so, and the hybrid hasn't tested any other charge. The valence-band top is the perfect cell's highest level, moved by r²SCAN's step from its k-point to the true top, and the gap of 1.8 eV is HSE06's by our DFT code.", "A hybrid can put a charge's structures and spins in another order than r²SCAN does, and tends to favour bonds between anions. So any other one that r²SCAN had relaxed was to be repeated too, if by r²SCAN's differences of energy it would come within 0.2 eV of being stable in HSE06, or within 0.8 eV where it has more such bonds than r²SCAN's choice. That added two runs, at a charge of −2. For the charge of −2, a state with two more such bonds and no unpaired electron lies 0.16 eV below the first one that HSE06 ran, and takes its place. r²SCAN had put it about as low as its own choice.", "The level (+2/+1) lies 0.53 eV above the valence-band top and 1.28 eV below the conduction-band bottom. (+1/0) lies 0.62 eV above the valence-band top and 1.19 eV below the conduction-band bottom. (0/−2) lies 1.62 eV above the valence-band top and 0.19 eV below the conduction-band bottom. It takes more than one electron at once (negative U), and there the charge −1 lies 0.12 eV higher. (−2/−3) lies 1.75 eV above the valence-band top and 0.07 eV below the conduction-band bottom.", "Counting from the valence-band top, the study from r²SCAN's energies, in the same gap, has (+2/+1) at 0.45 eV; (+1/0) at 0.58 eV; (0/−3) unsettled at 1.51 eV. That study's energy at a charge of −3 isn't plain r²SCAN's, whose self-interaction tends to spread a carrier. The trapped hole's energy is taken from its orbital, as calculated in the same structure without that carrier.", "At a charge of −3, with one unpaired electron and 49% of the atoms' spin on one As, its 4 nearest As (at first 2.36 Å away) move about 0.15 Å inwards. At a charge of −2, one As atom nearby moves 1.7 Å towards the site, and then has 2 As at 2.44 to 2.51 Å and 1 Mg at 2.70 Å. At a charge of 0, one As atom nearby moves 2.2 Å, into the empty site, and then has 3 As at 2.44 to 2.48 Å. At a charge of +1, with one unpaired electron and 45% of the atoms' spin on one Si, one As atom nearby moves 2.1 Å, into the empty site, and then has 3 As at 2.46 Å. At a charge of +2, one As atom nearby moves 2.1 Å, into the empty site, and then has 3 As at 2.46 Å.", "At a charge of −2 or above, the vacancy's holes can bond the anions around it in many ways. So further starting structures brought those anions together, or moved one towards the empty site. The most promising new structures, if any, were also relaxed in r²SCAN, and count where it finds them clearly lower. A still lower one isn't ruled out. That near the conduction-band bottom, and at so high a charge, (0/−2) and (−2/−3) may not lie in the gap at all, given the error of the correction for the cell's size.", "At a charge of 0, +1 and +2 it has in effect become As on Si's site beside a vacancy of As. No barrier to that change was calculated, so a plain vacancy may persist, with other levels. Only the nearest neighbours are listed, so longer bonds may be left out.", "The charge +1 is stable by only 0.04 eV, which is within this method's error, so it may not be stable at all.", "Separate calculations, on this crystal or similar ones, suggest that, at a charge of −4, the vacancy may have a lower structure than this search found, in which an atom of another element has left its own site for the empty one. So the values that this is estimated to change most aren't given, and others may be off by some tenths of an eV. The other values and notes are for the structures that were found, which may persist behind a barrier that wasn't calculated."]}, "run_times": {"this_property": ["Our DFT code, r²SCAN single point (8 atoms, 75 k-points): 7 s on 4 vCPUs (Intel Xeon 6975P-C).", "Our DFT code, HSE06 single point with band energies (8 atoms, 75 k-points, bands at 3 k-points): 53 s on 16 vCPUs (AMD EPYC).", "Our DFT code, r²SCAN single point with band energies (8 atoms, 5×5×5 k-mesh, bands at 4 k-points): 6 s on 4 vCPUs (Intel Xeon 6975P-C).", "Our DFT code, r²SCAN DFPT Γ-point phonons, permittivity and Born charges with their ground state (8 atoms, 75 k-points, 7×7×7 k-mesh for the density and further k-points of its own for the field's response): 2.4 min on 4 vCPUs (Intel Xeon).", "pydefect, finite-size charge corrections, 53 runs: 2 to 4 s each on 4 vCPUs (AMD EPYC), summing to 2.1 min.", "Its runs, timed or not, include those on the perfect crystal, and the semilocal search for the defect's structures."]}}